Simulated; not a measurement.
{"material": "CuZn(110) on ZrO₂(111) (baddeleyite structure)", "family": "metal films on oxides and halides", "design": {"metal": "CuZn(110)", "substrate": "ZrO2(111)"}, "interface": "CuZn(110) on ZrO₂(111) (baddeleyite structure)", "metal_structure": "caesium chloride", "model": "A clean film on a clean face, at 0 K. It is strained to a common cell with at least six of its atoms to a layer, and never to a smaller one or a multiple of that, even where the two lattices match, so it usually meets the face at many different sites. The work of adhesion is the work to part them, or twice the metal's surface energy if that is less. The contact angle follows from it by the Young–Dupré equation.", "method": "r²SCAN+rVV10 with PAW at 450 eV, in the DFT code. The learned potential PET-MAD searched for the face's reconstruction and the film's placing, and DFT relaxed the lowest that it found, with the ceramic's lower half held and the film's outer layers rigid. There is no dipole correction. Each material's crystal and surface energy, and an insulator's band edges, were calculated once beforehand, and aren't among this design's timed runs.", "check_against_measurements": {"summary": "The work of adhesion was compared with published wetting, mostly read at second hand (Harding 1970, Ogino 1973, Li 1992, Gladkikh 2015, and others). Nearly all is of liquid drops, whose works were divided by 0.78, the median ratio of the liquids' measured tensions to the calculated surface energies. On 46 pairs, changes were 0.73 J/m² off, against 0.84 for predicting none, but changes of substrate alone were no better than predicting none, and Fe, Co and Ni on silica came out about 1 J/m² too low. So the least change is supported only for a change of metal. A single contact angle, fitted to all pairs, does better, at 0.60. Pairs that reacted in the laboratory were left out, though some are allowed here, such as Ti on MgO. The angle was not scored, and the height and the barrier are unchecked. Three pairs that were found later, on Y₂O₃ and BaTiO₃, were missed by 0.4 to 0.6 J/m², and leave those figures nearly as they are. Only 16 of the listed crystals were compared, so the rest are unchecked, as are films of Sb, Bi and compounds.", "properties": {"work of adhesion": {"bar": "missed, with an error in a change of 0.73 J/m² where at most 0.45 was allowed, and 73% of signs right where 80% were needed", "least_change_taken_as_resolved": "0.8 J/m²"}}, "failed": {"a work of adhesion's change between two substrates": "an error in a change of 0.68 J/m², against a bar of 0.45 and 0.60 for predicting no change"}}, "warnings": ["To fit the cell, the film is strained by over 7% in one direction, far more than a thick film would hold. The work to part is that strained film's, while the metal's surface energy, which sets the contact angle and caps the work of adhesion, is the unstrained one.", "The film is perfectly ordered, and none of its elements is let gather at a face. Its contact angle is only formal."], "work_of_adhesion_J_per_m2": 0.92, "work_to_part_J_per_m2": 0.92, "work_to_part_before_sides_relax_J_per_m2": 1.11, "work_to_part_by_PET_MAD_J_per_m2": 0.62, "given_back_as_sides_relax_J_per_m2": {"film": 0.06, "ceramic": 0.13}, "contact_angle_degrees": 116, "metal_surface_energy_J_per_m2": 1.61, "ceramic_surface_energy_mean_of_both_faces_J_per_m2": 1.57, "first_layer_above_highest_ceramic_atom_angstrom": 1.93, "first_layer_to_nearest_ceramic_atom": {"Cu–O": {"least_angstrom": 3.08, "mean_angstrom": 3.13, "film_atoms": 4, "film_atoms_near_the_least": 4, "near_means_within_angstrom": 0.35}, "Cu–Zr": {"least_angstrom": 3.22, "mean_angstrom": 3.39, "film_atoms": 4, "film_atoms_near_the_least": 3, "near_means_within_angstrom": 0.35}, "Zn–O": {"least_angstrom": 1.96, "mean_angstrom": 2.23, "film_atoms": 4, "film_atoms_near_the_least": 3, "near_means_within_angstrom": 0.35}, "Zn–Zr": {"least_angstrom": 3.27, "mean_angstrom": 3.34, "film_atoms": 4, "film_atoms_near_the_least": 4, "near_means_within_angstrom": 0.35}}, "in_the_top_angstrom_of_a_cell_of_the_bare_face": "4 O and 1 Zr", "area_angstrom2": 49.4, "film_principal_strains": [0.0721, -0.0353], "angle_as_laid_between_film_shortest_in_plane_bond_and_face_shortest_repeat_degrees": 19.7, "k_mesh": [4, 4, 1], "electron_barrier_with_HSE06_edges_eV": 1.28, "ceramic_HSE06_gap_on_its_mesh_eV": 5.23, "barrier_range_over_the_middle_atoms_eV": 0.85, "barrier_definition": "The bulk's HSE06 conduction edge, lined up on the electrostatic potential at the slab's middle atoms, less the slab's r²SCAN+rVV10 Fermi level. The range is the span of those atoms' line-ups. That span is between single sites of a thin, relaxed slab, and isn't the mean's error. In 173 test designs the innermost atoms alone moved the mean by at most about 0.25 eV.", "bulk_HSE06_and_r2SCAN_edges_seconds_on_16_CPUs": 103, "crystals": ["ZrO₂ is indexed in P21/c, with a = 5.131 Å, b = 5.232 Å, c = 5.290 Å, β = 99.2°, as DFT relaxed it.", "CuZn is indexed in Pm-3m, with a = 2.906 Å, as DFT relaxed it. It started from the Crystallography Open Database's entry 9008814, which PET-MAD relaxed first."], "structure_relaxed_by_PET_MAD": {"cell_angstrom": [[7.328, 0.0, 0.0], [-3.144, 6.743, 0.0], [0.0, 0.0, 26.95]], "elements": ["O", "O", "O", "O", "Zr", "Zr", "Zr", "Zr", "O", "O", "O", "O", "O", "O", "O", "O", "Zr", "Zr", "Zr", "Zr", "O", "O", "O", "O", "O", "O", "O", "O", "Zr", "Zr", "Zr", "Zr", "O", "O", "O", "O", "Zn", "Zn", "Zn", "Zn", "Cu", "Cu", "Cu", "Cu", "Zn", "Zn", "Zn", "Zn", "Cu", "Cu", "Cu", "Cu", "Zn", "Zn", "Zn", "Zn", "Cu", "Cu", "Cu", "Cu", "Zn", "Zn", "Zn", "Zn", "Cu", "Cu", "Cu", "Cu"], "positions_angstrom": [[3.321, 3.567, 5.5], [-1.075, 2.902, 5.769], [1.007, 5.459, 5.839], [-2.502, 6.27, 6.024], [2.987, 5.273, 6.437], [-0.751, 4.881, 6.503], [4.346, 2.312, 6.693], [0.361, 1.599, 6.773], [5.783, 0.697, 7.093], [2.43, 1.574, 7.156], [4.626, 4.116, 7.619], [0.308, 3.471, 7.751], [-0.534, 5.826, 8.326], [2.45, 5.175, 8.499], [0.43, 0.945, 8.73], [4.364, 1.859, 8.908], [2.452, 0.882, 9.282], [5.877, 0.402, 9.359], [0.571, 4.445, 9.516], [4.022, 3.971, 9.627], [2.153, 2.993, 9.997], [-1.297, 3.901, 10.2], [0.86, 6.405, 10.396], [3.82, 5.763, 10.588], [6.185, 1.381, 11.182], [1.833, 0.769, 11.295], [4.038, 3.261, 11.767], [0.688, 4.136, 11.813], [-1.245, 3.212, 12.18], [2.146, 2.613, 12.176], [4.128, 6.706, 12.396], [0.302, 6.249, 12.409], [-1.547, 5.325, 12.716], [2.301, 6.136, 13.041], [0.284, 1.954, 13.154], [3.152, 1.232, 13.401], [5.016, 4.316, 15.253], [2.437, 5.961, 15.087], [4.514, 9.355, 15.143], [7.098, 7.661, 15.335], [7.443, 5.071, 15.548], [4.702, 6.798, 15.621], [2.628, 3.511, 15.565], [2.181, 8.605, 15.568], [6.106, 5.99, 17.447], [3.443, 7.704, 17.482], [8.697, 4.309, 17.504], [0.813, 9.347, 17.46], [6.349, 3.473, 17.351], [3.707, 5.155, 17.348], [5.768, 8.536, 17.277], [1.165, 6.809, 17.222], [5.031, 4.315, 19.395], [2.413, 6.001, 19.395], [4.505, 9.373, 19.395], [7.123, 7.687, 19.395], [7.386, 5.158, 19.395], [4.768, 6.844, 19.395], [2.676, 3.472, 19.395], [2.15, 8.53, 19.395], [6.077, 6.001, 21.45], [3.459, 7.687, 21.45], [8.695, 4.315, 21.45], [0.841, 9.373, 21.45], [6.34, 3.472, 21.45], [3.722, 5.158, 21.45], [5.814, 8.53, 21.45], [1.104, 6.844, 21.45]]}, "structure_relaxed_by_DFT": {"cell_angstrom": [[7.328, 0.0, 0.0], [-3.144, 6.743, 0.0], [0.0, 0.0, 26.95]], "elements": ["O", "O", "O", "O", "Zr", "Zr", "Zr", "Zr", "O", "O", "O", "O", "O", "O", "O", "O", "Zr", "Zr", "Zr", "Zr", "O", "O", "O", "O", "O", "O", "O", "O", "Zr", "Zr", "Zr", "Zr", "O", "O", "O", "O", "Zn", "Zn", "Zn", "Zn", "Cu", "Cu", "Cu", "Cu", "Zn", "Zn", "Zn", "Zn", "Cu", "Cu", "Cu", "Cu", "Zn", "Zn", "Zn", "Zn", "Cu", "Cu", "Cu", "Cu", "Zn", "Zn", "Zn", "Zn", "Cu", "Cu", "Cu", "Cu"], "positions_angstrom": [[3.321, 3.567, 5.5], [-1.075, 2.902, 5.769], [1.007, 5.459, 5.839], [-2.502, 6.27, 6.024], [2.987, 5.273, 6.437], [-0.751, 4.881, 6.503], [4.346, 2.312, 6.693], [0.361, 1.599, 6.773], [5.783, 0.697, 7.093], [2.43, 1.574, 7.156], [4.626, 4.116, 7.619], [0.308, 3.471, 7.751], [-0.534, 5.826, 8.326], [2.45, 5.175, 8.499], [0.43, 0.945, 8.73], [4.364, 1.859, 8.908], [2.452, 0.882, 9.282], [5.877, 0.402, 9.359], [0.571, 4.445, 9.516], [4.022, 3.965, 9.644], [2.144, 2.993, 9.986], [-1.299, 3.911, 10.171], [0.861, 6.404, 10.378], [3.816, 5.757, 10.576], [6.207, 1.394, 11.139], [1.85, 0.769, 11.283], [4.047, 3.219, 11.728], [0.686, 4.134, 11.787], [-1.235, 3.21, 12.168], [2.153, 2.622, 12.198], [4.142, 6.707, 12.38], [0.298, 6.243, 12.414], [-1.566, 5.309, 12.682], [2.3, 6.192, 13.007], [0.273, 1.946, 13.142], [3.122, 1.216, 13.401], [5.02, 4.31, 15.18], [2.417, 5.962, 15.06], [4.512, 9.327, 15.152], [7.108, 7.64, 15.327], [7.434, 5.062, 15.459], [4.718, 6.765, 15.544], [2.655, 3.5, 15.46], [2.146, 8.616, 15.485], [6.119, 5.981, 17.353], [3.442, 7.702, 17.36], [8.7, 4.289, 17.394], [0.803, 9.342, 17.37], [6.339, 3.475, 17.286], [3.713, 5.143, 17.278], [5.771, 8.521, 17.227], [1.176, 6.797, 17.192], [5.031, 4.302, 19.281], [2.413, 5.988, 19.281], [4.505, 9.36, 19.281], [7.123, 7.674, 19.281], [7.386, 5.145, 19.281], [4.768, 6.831, 19.281], [2.676, 3.46, 19.281], [2.15, 8.517, 19.281], [6.077, 5.988, 21.336], [3.459, 7.674, 21.336], [8.695, 4.302, 21.336], [0.841, 9.36, 21.336], [6.34, 3.46, 21.336], [3.722, 5.145, 21.336], [5.814, 8.517, 21.336], [1.104, 6.831, 21.336]]}, "run_times": ["search of a film's placings with PET-MAD (68 atoms): 68 s on 16 vCPUs (AMD EPYC).", "r²SCAN+rVV10 relaxation of a slab, 5 runs (32 to 68 atoms): 37 to 140 s each on 16 vCPUs (AMD EPYC).", "r²SCAN+rVV10 levels of a slab (68 atoms): 107 s on 16 vCPUs (AMD EPYC)."]}